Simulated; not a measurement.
{"formula": "BaPd2Al9", "space_group": "P6/mmm", "property": "Bader charges", "method": {"name": "r²SCAN, with Bader's analysis of the density", "program": "our DFT code", "known_error": "In our tests on over 100 crystals, our DFT code's and VASP's mean charges of an element differed by 0.01 e in the median, and by about 0.3 e at most, in perchlorates, where our DFT code's match a calculation with all the electrons."}, "notes": ["Sites are numbered by element in the order of the structure's list, and are given only where an element's atoms differ by 0.05 e or more.", "A Bader charge is not an oxidation state: in a salt it's usually smaller, and in an alloy it also counts how the atoms share the space.", "Our own script averages the atoms' charges, and gives any maximum of the density on a bond between two like atoms of a non-metal or metalloid to those atoms.", "Electrons between the atoms, as in an electride, count as an atom's unless the density has a maximum there."], "structure": {"cell": {"a": 8.137, "c": 4.071}, "sites": [["Ba", "1a", 0, 0, 0], ["Pd", "2c", "1/3", "2/3", 0], ["Al", "3f", 0.5, 0, 0], ["Al", "6m", 0.2098, 0.4196, 0.5]], "relaxed_in": "r²SCAN", "starting_structure": "a calculated one from the Alexandria database"}, "values": {"mean_charges_e": {"Ba": 1.16, "Pd": -4.45, "Al": 0.86}, "charges_of_unlike_sites_e": {"Al1": 1.42, "Al2": 0.58}, "mean_basin_volumes_Å3": {"Ba": 28.0, "Pd": 36.1, "Al": 14.8}}, "ground_state": {"method": "r²SCAN", "program": "our DFT code", "energy_above_hull_meV_per_atom": 52, "magnetic_order": "none"}, "run_times": {"this_property": ["Our DFT code, r²SCAN single point with Bader charges (12 atoms, 432 k-points): 44 s on 4 vCPUs (AMD EPYC)."]}}